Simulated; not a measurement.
{"fragment": "CH3CHOH", "formula": "C2H5O", "covered_by": "F*, 12 in the cell, or 11.6 a nm²", "face": "Ir(111)", "about": "Part of a network of reactions for the thermal atomic layer deposition of Ir on itself. The slab was cut from the crystal at rev-vdW-DF2's lattice (a = 3.859 Å), and is 11.1 Å thick, with its lowest 67% of atoms held. In rev-vdW-DF2's tests of this slab with Cl, CO and an adatom, a finer k-mesh than the energies' moved an energy of adsorption by up to 0.02 eV (1.0%), a wider cell (where the site was the same) by 0.05 eV (2.3%), and more held layers by 0.06 eV (2.9%), where the percentages are of those energies' mean size.", "method": "Plane-wave PAW DFT in our DFT code. rev-vdW-DF2 made the structures and vibrations, from starts that learned potentials proposed, and r²SCAN+rVV10, optB88-vdW and RPBE are single points on those structures. optB88-vdW is close kin to rev-vdW-DF2, so their agreement shows little. RPBE has no dispersion, so it binds large fragments too weakly, to the slab and to each other. A star marks what is adsorbed. Energies are electronic, with no zero-point energy unless they say so. PET-MAD ran with D3 dispersion. The slab is Ir96, with its lowest 64 atoms held, in a cell of 1.03 nm² by 30 Å, with a dipole correction. Its k-mesh is 2×2 shifted for structures and 3×3 shifted for energies, which are extrapolated from a Gaussian smearing of 0.2 eV. Each energy had a search for lower electronic states. rev-vdW-DF2's also tested for a magnet, and the other methods have spin only where it found one. In a bond or a structure the slab's atoms are marked (s) and the layer's (l), and z is from the slab's highest atom under the layer alone. Atoms count as bonded within 1.22 times the sum of their covalent radii plus 0.1 Å, and hollows of different stacking aren't told apart. Wavenumbers are with the slab held still, so by the reduced mass the stretch of a bond to one of its atoms is too low, by up to about half where that atom is much the lighter. The layer is held still too, so the stretch of a heavy atom's bond to one of its light atoms can be several times too low. The layer's copies are spectators, and whatever the equation names is added to them. Every structure has that same count, which stay whole on the slab but are arranged anew, and its energy is taken against the layer alone, as its own search arranged it, which needn't be the lowest way. What is added can squeeze the spectators into the rest of a small cell, which can cost more than on a wide face at this coverage. Only a metal atom that is added, bare or in a complex, may bond to spectators, and not if one of its ligands is their like. Any other bond to one counts as another species, and so as another step. Whether such a layer would form, or last at a process's temperature, isn't tested here.", "the_layer_alone_in_rev-vdW-DF2": {"copies_by_their_bonds": {"F to 1 Ir": 12}}, "known_errors": ["Against 9 binding energies of H, O and small molecules on Ru, Rh and Ir, derived from measurements, the mean absolute error was 0.33 eV (29% of the mean size) in rev-vdW-DF2, 0.49 (43%) in r²SCAN+rVV10, 0.33 (29%) in optB88-vdW and 0.29 (25%) in RPBE. In rev-vdW-DF2, all of them were too strong. RPBE's error is mostly that of NH₃ and two alkanes, which it binds too weakly or not at all. In rev-vdW-DF2, 7 differences between them of over 0.2 eV (0.61 on average) were 25% off, and 100% had the right sign. So rev-vdW-DF2 missed our pass mark (0.2 eV and 25%, with differences under 50% off and 85% right in sign). Trends between faces are barely tested. No measured case had a halogen, a precursor or a large ligand, or was on Mo or a compound.", "That check is of clean faces. Among spectators only two values were checked, water's binding among O on Ru and CO's barrier to burning among O on Rh (with 0.44 of a layer, against the measured 0.5), and the mean absolute error was 0.18 eV (20% of the mean size) in rev-vdW-DF2, 0.33 (37%) in r²SCAN+rVV10, 0.18 (21%) in optB88-vdW and 0.27 (30%) in RPBE. These are too few for a pass.", "A lower arrangement may exist. A fragment that is no step's reactant has seldom had such a start.", "Of 161 random states and tops on covered faces, a search twice as long from another seed found one lower by over 0.1 eV for 29 (18%), by 1.12 eV at most, and only a higher one for 25. It found one for 1 of the 2 that had none.", "In 14 random cases with no spin in the narrower cells, VASP's r²SCAN+rVV10 gave the saddles' heights over their two ends within 0.008 eV of this program's on average (1.0% of their mean size), and 0.04 eV at worst."], "search": "The learned potential PET-MAD relaxed 72 starts, and then 32 changes to the lowest. Some were set aside, as it bonded to a spectator (30 starts). Another learned potential relaxed the lowest again. DFT relaxed 5 of the proposed structures.", "reaction": "2 CH4(g) + H2O(g) → CH3CHOH* + 2.5 H2(g)", "its_energy_eV": {"covered": {"rev-vdW-DF2": -0.1, "r²SCAN+rVV10": -0.27, "optB88-vdW": -0.15, "RPBE": 1.58, "range": "1.85 eV, 352% of their mean size (0.17 eV without RPBE)", "signs": "differ, but only by RPBE's"}, "clean": {"rev-vdW-DF2": 1.14, "r²SCAN+rVV10": 1.11, "optB88-vdW": 1.12, "RPBE": 2.34}}, "rise_from_the_clean_face_eV": {"rev-vdW-DF2": -1.24, "r²SCAN+rVV10": -1.38, "optB88-vdW": -1.26, "RPBE": -0.76, "range": "0.62 eV, 53% of their mean size (0.14 eV without RPBE)", "signs": "agree"}, "in_rev-vdW-DF2": {"bonded": "C to 1 Ir; O to 1 Ir", "bonded_on_the_clean_face": "C to 1 Ir; O to 1 Ir", "bonds_to_the_slab_Å": {"C5–Ir(s)": [2.13], "O7–Ir(s)": [2.14]}, "own_bonds_Å": {"C1–H2": 1.14, "C1–H3": 1.1, "C1–H4": 1.1, "C1–C5": 1.5, "C5–H6": 1.1, "C5–O7": 1.47, "O7–H8": 1.01}, "bader_charge_e": 0.28, "bader_charges_e": {"C1": 0.02, "H2": 0.01, "H3": 0.08, "H4": 0.1, "C5": 0.27, "H6": 0.14, "O7": -0.96, "H8": 0.64}, "work_function_eV": {"the_layer_alone": 8.29, "with_it": 7.33}, "wavenumbers_cm-1": "101 167 250 268 331 372 448 544 763 870 894 973 1044 1077 1235 1277 1305 1360 1402 2506 2937 2970 3026 3030", "to_the_nearest_spectators_Å": ["H8–F(l) 1.63", "H8–F(l) 2.25", "H6–F(l) 2.47"], "structure_Å": "C1 0.00 0.00 2.60; H2 -0.60 0.77 2.01; H3 1.04 0.35 2.67; H4 -0.49 0.07 3.59; C5 -0.10 -1.39 2.05; H6 0.46 -2.16 2.62; O7 -1.53 -1.74 2.05; H8 -1.58 -2.72 2.27; Ir(s) 0.56 -1.61 0.04; Ir(s) -2.08 -1.66 -0.02; F(l) -0.78 -4.09 1.93; F(l) -3.42 -3.97 1.90; F(l) 1.95 -3.99 1.91"}, "run_times": ["a search for a fragment's layers with the learned potential PET-MAD (118 atoms): 2,085 s on 16 vCPUs (AMD EPYC).", "anneals by molecular dynamics, and relaxations with a learned potential, and not DFT (108 atoms): 127 s on one shared H100.", "relaxations with a learned potential, and not DFT, 2 runs (108 to 116 atoms): 1 to 2 s each on one shared H100.", "rev-vdW-DF2 relaxation of a slab in our DFT code, 9 runs (108 to 116 atoms): 71 to 494 s each on 16 vCPUs (AMD EPYC).", "rev-vdW-DF2 single point on a slab in our DFT code, with a search for lower electronic states, 5 runs (108 to 116 atoms): 86 to 1,300 s each on 16 vCPUs (AMD EPYC, Intel Xeon).", "a search for a fragment's poses with the learned potential PET-MAD (104 atoms): 730 s on 16 vCPUs (AMD EPYC).", "a search for a fragment's poses among spectators with the learned potential PET-MAD (116 atoms): 578 s on 16 vCPUs (AMD EPYC).", "r²SCAN+rVV10 single point on a slab in our DFT code, with a search for lower electronic states, 2 runs (108 to 116 atoms): 244 to 534 s each on 16 vCPUs (AMD EPYC, Intel Xeon).", "optB88-vdW single point on a slab in our DFT code, with a search for lower electronic states, 2 runs (108 to 116 atoms): 103 to 131 s each on 16 vCPUs (AMD EPYC).", "RPBE single point on a slab in our DFT code, with a search for lower electronic states, 2 runs (108 to 116 atoms): 83 to 167 s each on 16 vCPUs (AMD EPYC, Intel Xeon).", "rev-vdW-DF2 force constants of an adsorbate by finite differences in our DFT code, 2 runs (116 atoms): 692 to 834 s each on 16 vCPUs (AMD EPYC)."]}